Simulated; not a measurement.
{"formula": "Mo2(PO4)3", "space_group": "P1", "property": "refractive index and optical absorption", "method": {"name": "r²SCAN+U by independent particles, moved to HSE06's gap, without excitons, local fields, phonons or spin–orbit coupling", "program": "dft", "known_error": "We have no test on magnets, and in our tests on 54 other crystals with direct gaps over 1.2 eV, it missed the refractive index measured below the gap by 3% on average."}, "notes": ["In a magnet one shift for all transitions is crude, and those within an ion's own shell, which colour many such crystals, are missing.", "The onsets share the error of HSE06's gap. In our one test on a magnet of a 4d or 5d metal HSE06's gap was about 2 eV wider than the measured one, and in 44 magnetic insulators of 3d metals it missed by 0.7 eV on average.", "Coordinates of k are in the reciprocal axes of the conventional cell.", "The remaining notes are on the crystal's structure and ground state.", "The gap in r²SCAN+U may be too narrow, but a U on Mo or W can also open a gap in a crystal that is really a metal.", "r²SCAN+U can choose the wrong magnetic order, or give one to a crystal that really has none."], "caution": "Some of these results are doubtful; see the notes after them.", "values": {"refractive_index_at_long_wavelengths": 2.06, "electronic_permittivity": 4.24, "refractive_index_at_589_nm": 1.73, "refractive_index_at_589_nm_by_polarisation": {"at 36° from c": 1.58, "at 58° from c": 1.81, "at 22° from a": 1.81}, "birefringence_at_long_wavelengths": 0.113, "birefringence_at_589_nm": 0.232, "abbe_number": null, "onset_of_direct_absorption_at_1_per_μm_eV": 1.27, "onset_above_band_gap_eV": 0.11, "onset_of_direct_absorption_at_10_per_μm_eV": 1.64, "direct_absorption_at_589_nm_per_μm": 8.2, "efficiency_of_an_ideal_solar_cell_0.5_μm_thick_by_direct_absorption_percent": 29.0}, "structure": {"cell": {"a": 8.642, "b": 8.667, "c": 8.885, "alpha": 60.79, "beta": 89.84, "gamma": 59.97}, "sites": [["Mo", "1a", 0, 0, 0], ["Mo", "1a", 0.2064, 0.5708, 0.6446], ["Mo", "1a", 0.4997, 0.9951, 0.5023], ["Mo", "1a", 0.7067, 0.5722, 0.1505], ["P", "1a", 0.1041, 0.5014, 0.3269], ["P", "1a", 0.3198, 0.7801, 0.8282], ["P", "1a", 0.3871, 0.7883, 0.3208], ["P", "1a", 0.6062, 0.0656, 0.8249], ["P", "1a", 0.8201, 0.0717, 0.3267], ["P", "1a", 0.885, 0.5022, 0.82], ["O", "1a", 0.0629, 0.5006, 0.809], ["O", "1a", 0.0647, 0.7152, 0.1586], ["O", "1a", 0.1035, 0.5133, 0.4934], ["O", "1a", 0.129, 0.9249, 0.8412], ["O", "1a", 0.2353, 0.9173, 0.1399], ["O", "1a", 0.2888, 0.3204, 0.3484], ["O", "1a", 0.3024, 0.6294, 0.7975], ["O", "1a", 0.3514, 0.9284, 0.6674], ["O", "1a", 0.342, 0.6522, 0.4769], ["O", "1a", 0.3897, 0.9496, 0.3456], ["O", "1a", 0.4197, 0.2834, 0.7715], ["O", "1a", 0.478, 0.6399, 1.0067], ["O", "1a", 0.5758, 0.6332, 0.3167], ["O", "1a", 0.6026, 0.0382, 0.6691], ["O", "1a", 0.6152, 0.8909, 0.9972], ["O", "1a", 0.6477, 0.0655, 0.3449], ["O", "1a", 0.7226, 0.6749, 0.6447], ["O", "1a", 0.7673, 0.0868, 0.85], ["O", "1a", 0.7983, 0.2564, 0.3231], ["O", "1a", 0.859, 0.0737, 0.1586], ["O", "1a", 0.8385, 0.5092, 0.9817], ["O", "1a", 0.9364, 0.2827, 0.8582], ["O", "1a", 0.9421, 0.4864, 0.2912], ["O", "1a", 0.9923, 0.8607, 0.4997]], "relaxed_in": "r²SCAN+U (U = 2.7 eV on Mo)", "starting_structure": "a calculated one from the Materials Project"}, "ground_state": {"method": "r²SCAN+U", "program": "dft", "energy_above_hull_meV_per_atom": 16, "magnetic_order": "ferromagnetic"}, "notes_on_the_results": {"notes": ["Every transition is moved up by 0.27 eV, which makes the least direct gap 1.16 eV, as in HSE06. That is also its band gap.", "The transition across r²SCAN+U's least direct gap, at the zone-boundary point k = (0, 0.5, 0), is weak: its Kane energy 2|p|²/m is 0.02 eV, as a mean over polarisations. The first transition at that point whose mean Kane energy is 1 eV or more lies 3.01 eV higher.", "Some polarisation reaches 1 per μm at 1.25 eV, and at 1.34 eV all of them do, a spread of 0.10 eV. The first polarisation lies at 32° from a and the last perpendicular to the ab plane, 83° apart.", "Up to 8 eV, the mean ε₂, smoothed by 0.1 eV, has peaks of 2.6 at 1.7 eV and 2.7 at 4.2 eV.", "Light of 589 nm lies above the direct gap, so the index there is the real part of a complex one, which we haven't tested and which can change fast with the wavelength. The mean index doesn't rise from 656 nm to 486, where it is 1.81 and 1.76, so it has no Abbe number.", "Sunlight (AM1.5G) offers 41.7 mA/cm² above the band gap of 1.16 eV, of which a film 500 nm thick on a mirror, with no reflection at its front, absorbs 36.3. With only the radiative loss of a perfect absorber with that gap, a film's efficiency would be 29.0%.", "HSE06 can hold up moments and open a false gap in a compound of a 4d or 5d metal that is really a metal, as many ruthenates and molybdates are.", "The remaining notes are on the crystal's structure and ground state.", "Another structure of this formula, one from the Materials Project in space group P2_1/c, lies 16 meV per atom below the crystal."]}, "run_times": {"this_property": ["HSE06 single point with band energies, 2 runs (34 atoms, 3×3×3 k-mesh, bands at 7 k-points, spin-polarised): 2.1 to 2.5 min each on 32 vCPUs (AMD EPYC).", "PBEsol+U single point, 2 runs (34 atoms, 8 k-points, spin-polarised): 28 to 33 s each on 4 vCPUs.", "PBEsol+U search for the lowest filling of the orbitals (34 atoms, 8 k-points, spin-polarised, light settings): 10 min on 4 vCPUs (Intel Xeon).", "r²SCAN+U single point with independent-particle optics (34 atoms, 144 k-points, 72-point k-mesh for the optics, 240 bands, k·p interpolation between the k-points, spin-polarised): 5.5 min on 16 vCPUs (AMD EPYC).", "r²SCAN+U single point with independent-particle optics (34 atoms, 144 k-points, 1 k-point for the optics, 64 empty bands, spin-polarised): 6.0 min on 16 vCPUs (AMD EPYC).", "Together these used 6.3 vCPU-hours."]}}